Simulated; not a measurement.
{"formula": "Pd12ZnBi3", "space_group": "P4/mmm", "property": "orbital make-up of the electronic states", "method": {"name": "r²SCAN, with Löwdin's projections of the states", "program": "our DFT code", "known_error": "In our tests on 61 crystals, our DFT code and VASP agreed within 0.05 eV on a centre and 1 point on a share nine times in ten, but another choice of orbitals often changes a share by 10 to 60% of itself, and typically moves a centre by 0.1 eV, or by 0.3 for an early metal's d and 0.7 for a metal's p."}, "notes": ["Our DFT code projects the states on free atoms' orbitals, made orthogonal by Löwdin's method, and our own script averages over energy, so counts and shares are approximate.", "A shell's centre is the mean energy of the middle 80% of its filled states, over all its element's atoms, and its marks are the means around their 10% and 90% points. Its count includes its share of the bonds, so a formally empty shell has one too.", "In our tests against measurement (in arXiv:1505.05245 and arXiv:2007.11150), r²SCAN put the d states of Zn and Cd 1.6 to 3.2 eV too high.", "Energies are from the Fermi level, and states are counted down to −12 eV, or −17 for Zn 3d, Bi 6s and Bi 6p. A shell may have gaps between its marks, so its centre is a mean and needn't be a level. Weight in a distant band can pull a mark far out, and the centre too.", "Densities of states are of both spins, and are converged to about 5%, except beside narrow peaks and in dips. Those at the Fermi level are averaged over about 0.1 eV, so beside a steep edge they take in its tail.", "The rest of the states lies in shells that aren't named, such as most elements' outer s, or in no orbital, as between the atoms. Most metals' empty p shells aren't projected on, so their neighbours' counts and shares take in part of that weight.", "These states are calculated without spin–orbit coupling, which would split Bi 6p."], "values": {"filled_shells": {"Pd 4d": {"electrons_per_atom": 9.4, "centre_eV": -2.85, "lower_mark_eV": -4.7, "upper_mark_eV": -1.2}, "Zn 3d": {"electrons_per_atom": 10.0, "centre_eV": -7.08, "lower_mark_eV": -7.2, "upper_mark_eV": -6.6}, "Bi 6s": {"electrons_per_atom": 1.7, "centre_eV": -11.47, "lower_mark_eV": -12.8, "upper_mark_eV": -2.6}, "Bi 6p": {"electrons_per_atom": 2.9, "centre_eV": -4.78, "lower_mark_eV": -6.3, "upper_mark_eV": -1.6}}, "states_at_the_fermi_level_per_eV_per_atom": 0.25, "mean_states_per_eV_per_atom_in_ranges_from_the_fermi_level": {"−1.5 to 0 eV": 0.84, "−0.3 to 0 eV": 0.24, "0 to 0.3 eV": 0.5, "0 to 1.5 eV": 0.43}, "shares_at_the_fermi_level_percent": {"Pd 4d": 58, "Bi 6p": 27, "Bi 6s": 2, "the rest": 13}, "states_at_the_fermi_level_per_eV_per_atom_of_its_element": {"Pd 4d": 0.19, "Zn 3d": 0.003, "Bi 6s": 0.025, "Bi 6p": 0.36}}, "structure": {"cell": {"a": 4.065, "c": 16.018}, "sites": [["Pd", "1a", 0, 0, 0], ["Pd", "1b", 0, 0, 0.5], ["Pd", "2g", 0, 0, 0.2476], ["Pd", "4i", 0, 0.5, 0.1139], ["Pd", "4i", 0, 0.5, 0.3719], ["Zn", "1c", 0.5, 0.5, 0], ["Bi", "1d", 0.5, 0.5, 0.5], ["Bi", "2h", 0.5, 0.5, 0.2353]], "relaxed_in": "r²SCAN", "starting_structure": "a calculated one from the Alexandria database"}, "ground_state": {"method": "r²SCAN", "program": "our DFT code", "energy_above_hull_meV_per_atom": 3, "magnetic_order": "none"}, "notes_on_the_results": {"notes": ["Within 1.5 eV of the Fermi level the density of states, per eV and atom and averaged over about 0.1 eV, is highest (1.68) at the lower end of that range. Within 1.5 eV of the Fermi level it is lowest (0.19) at −0.10 eV."]}, "run_times": {"this_property": ["Our DFT code, r²SCAN single point with density of states (16 atoms, 243 k-points, 1,024-point k-mesh for the density of states): 30 s on 16 vCPUs (AMD EPYC)."]}}